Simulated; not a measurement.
{"formula": "Ac6PuO12", "space_group": "R-3", "property": "magnetic ordering temperature, exchange couplings and magnons", "method": {"name": "r²SCAN+U (U = 1 eV on Pu) fit to collinear orders' energies, with a classical Monte Carlo", "program": "The DFT code and UppASD 6.0.2", "known_error": "Our tests had too few crystals with such spins to give its error."}, "notes": ["These values belong to the calculated collinear order, which may well not be the real one, and another order would have others.", "The couplings are from the energies of collinear orders, with the relaxed crystal held. 6 runs were made, in cells of up to 38 atoms. The k-meshes have 18 to 27 points. The order's distortion, which is averaged out of the structure, is left out of these runs too. It lowers the calculated order, so the model can understate that order's stability and its ordering temperature.", "The Curie–Weiss temperature is much rougher than an ordering temperature, and can have the wrong sign where couplings compete.", "With the same couplings, quantum spins S would have mean-field and Curie–Weiss temperatures (S + 1)/S times as large as these classical ones.", "With a U the couplings and magnons may still be too strong. Classical spins order too low, which can hide that in the temperature.", "The remaining notes are on the crystal's structure and ground state.", "r²SCAN+U can choose the wrong magnetic order, or give one to a crystal that really has none."], "caution": "Some of these results are doubtful; see the notes after them.", "values": {"curie_temperature_K": null}, "structure": {"cell": {"a": 10.787, "c": 10.315}, "sites": [["Ac", "18f", 0.0462, 0.2537, 0.6488], ["Pu", "3a", 0, 0, 0], ["O", "18f", 0.038, 0.2275, 0.4048], ["O", "18f", 0.0412, 0.1836, 0.8955]], "relaxed_in": "r²SCAN+U (U = 1 eV on Pu)", "starting_structure": "a calculated one from the Alexandria database"}, "ground_state": {"method": "r²SCAN+U", "program": "dft", "energy_above_hull_meV_per_atom": 0, "magnetic_order": "ferromagnetic", "kind_of_order_is_decided_in_this_method": false}, "notes_on_the_results": {"notes": ["The fit is too poor for any of the figures below to be given as a value. Such a misfit comes from couplings of more than two spins, from orbitals that are filled differently in different orders, or from longer couplings than could be fitted.", "They are fitted to E = −Σ J e·e over pairs of unit vectors, so a positive J favours parallel spins. There are 2 couplings, out to 9.3 Å, which take in those of longer bonds. Of the couplings, 1 is too small to tell from none, and taken as none. The fit misses the energies by 0.04 meV per spin, where those energies span 0.15 meV per spin. The spins are Pu 2.0 μB, by the orders' net moments. Spin–orbit coupling is left out, and the functional describes the f moments of Pu badly, so what follows may be far from the truth.", "The chief couplings in meV, each with the first atom's number of such neighbours: Pu–Pu −0.02 (6 at 7.11 Å).", "All of one atom's couplings add up to: Pu −0.13 meV.", "Cooled in UppASD, the model ends in another collinear order, 0.13 meV per spin below this order. In that state the Pu–Pu pairs at 7.11 Å that are parallel in this order have a mean cosine of −1.00.", "In a classical Monte Carlo (UppASD) the cooled state orders at 0.35 K, against 0.49 K in mean field. That state isn't the collinear order that was calculated. The Curie–Weiss temperature is −0.49 K for these classical spins.", "The remaining notes are on the crystal's structure and ground state.", "The ground state's moments on plutonium are the spins alone, without the orbital moments that spin–orbit coupling brings. The real moments on plutonium, and their order, may be quite different, or they may vanish.", "The magnetic order is undecided, since the lowest states are too close to rank with confidence. The spins lie 7.1 Å or more apart and hardly couple, so they would be paramagnetic at all but the lowest temperatures.", "The gap depends on the order: in r²SCAN+U and on the same k-points, another state, with opposed spins and no net moment, has a gap that is 0.09 eV wider.", "An order of the f orbitals shifts atoms by up to 0.02 Å, which is averaged out in the structure that is given."]}, "run_times": {"this_property": ["r²SCAN+U single point, 6 runs (38 atoms, spin-polarised): from 86 s (18 k-points) to 4.5 min (3×3×3 k-mesh) on 16 vCPUs (Intel Xeon), summing to 15 min.", "UppASD, classical Heisenberg Monte Carlo temperature scan with the model's ground state (1 spin and 3 couplings per cell, supercells of some thousands of spins): 20 s on 16 vCPUs (Intel Xeon).", "Together these used 4.0 vCPU-hours."]}}